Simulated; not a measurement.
{"material": "amorphous Al₀.₇Sm₀.₃O₁.₅ on GaN", "family": "amorphous insulators on GaN and silicon carbide", "design": {"channel": "GaN", "host": "Al", "guest": "Sm", "share": 0.3, "nitrogen": 0}, "what": "one periodic stack of amorphous Al₀.₇Sm₀.₃O₁.₅ and GaN(0001), with two interfaces", "formula": "Al35Ga120Sm15H18N120O84", "method": "Quenched from the melt with the learned potential PET-MAD, and partly relaxed in r²SCAN (our DFT code) with the channel's inner planes held. The barriers use this stack's line-up, HSE06 edges for the channel, and dielectric-dependent PBE0 edges for the vibrating glass. The channel is two mirrored halves, whose backs are capped with hydrogen and face each other across a gap.", "check_against_measurements": {"summary": "Barriers for holes were compared with 18 photoemission values from three groups, mostly of simple oxides on GaN. A change of insulator within one group's values was 0.63 eV off, against 1.03 eV for predicting no change, but among the metal oxides alone it was hardly better than predicting no change. Barriers for electrons failed the same check (1.6 eV off, no better than no change), and oxynitrides, the interface's own dipole and the other properties are unchecked.", "properties": {"barrier for holes": {"bar": "missed, with an error in a change of 0.63 eV, where 0.5 was allowed and predicting no change gives 1.03", "least_change_taken_as_resolved": "0.65 eV"}}, "failed": {"barrier for electrons": "an error in a change of 1.63 eV, against a bar of 0.50 and 1.60 for predicting no change"}}, "known_limit": "Against 12 measured cases on GaN and SiC, ten of this method's conduction edges were within about 0.8 eV, as often high as low. MgO's was about 3 eV too low, and that of an oxide of Al and Ti 1.5 eV too high. So a change in the barrier for electrons between insulators was no better than predicting none. Where our DFT code holds a lanthanide's 4f shell in the core, it uses pslibrary's PAW files with an added f projector. That projector was set by agreement with VASP, so a repeat in VASP isn't wholly independent.", "caveats": ["The learned potential treated Sm as Y. DFT has Sm with its 4f shell in the core, so the edges leave out any 4f levels.", "By our own rule, a cell is partly crystallised if its cations' strongest Bragg peak is over half a perfect crystal's. Glassy ones have 0.15 to 0.4 of it, and some lie between.", "The hybrid's gaps of these glasses can miss those of real films by about 2 eV either way. Silica's is 9.9 eV against a measured 8.9 (Afanas'ev and Stesmans, 2000), and MgO's barriers on GaN are 2.3 eV for holes and 0.1 for electrons, against a measured 1.2 and 2.8 (Supardan and colleagues, 2019)."], "against_photoemission": "This very pair wasn't compared. In the check's Al₂O₃ on GaN, the insulator's conduction edge over the channel's valence edge is 0.13 eV above the median of 3 series of measurements (whose values span 0.8 eV), and the barrier for holes is within 0.1 eV of the median of 2 series of measurements (whose values span 0.8 eV). This design may miss by another amount.", "quench_ps": 13.8, "partly_crystallised": false, "strongest_bragg_peak_of_the_cations": 0.24, "barriers_ev": {"electrons": 2.033, "holes": 1.396}, "r2scan_gap_at_one_k_point_ev": 2.159, "largest_force_left_ev_angstrom": 0.092, "structure_from_learned_potential": {"lattice_angstrom": [[9.567, 5.524, 0.0], [-9.567, 5.524, 0.0], [0.0, 0.0, 46.695]], "sites_fractional": [["Ga", 0.0043, 0.4974, 0.6023], ["Ga", 0.1646, 0.8323, 0.6001], ["Ga", 0.9994, 0.9993, 0.5988], ["Ga", 0.1756, 0.3348, 0.6016], ["Ga", 0.335, 0.6649, 0.6003], ["Ga", 0.3358, 0.1647, 0.5996], ["Ga", 0.5054, 0.5022, 0.5996], ["Ga", 0.6704, 0.8399, 0.6024], ["Ga", 0.4959, 0.9967, 0.6026], ["Ga", 0.6697, 0.3309, 0.5979], ["Ga", 0.8333, 0.6665, 0.5999], ["Ga", 0.8366, 0.1703, 0.5997], ["N", 0.1669, 0.6655, 0.5879], ["N", 0.3327, 0.9973, 0.5868], ["N", 0.1679, 0.1661, 0.5873], ["N", 0.3383, 0.5009, 0.5863], ["N", 0.5012, 0.8334, 0.588], ["N", 0.5028, 0.3325, 0.586], ["N", 0.6698, 0.6729, 0.5875], ["N", 0.8341, 0.0027, 0.5865], ["N", 0.6642, 0.1603, 0.5872], ["N", 0.8402, 0.5025, 0.5869], ["N", 0.9983, 0.8321, 0.5861], ["N", 0.0071, 0.3343, 0.5871], ["Ga", 0.1663, 0.666, 0.5456], ["Ga", 0.3336, 0.9997, 0.5452], ["Ga", 0.1668, 0.1671, 0.5452], ["Ga", 0.3339, 0.4999, 0.545], ["Ga", 0.5002, 0.8335, 0.5459], ["Ga", 0.5002, 0.3332, 0.5446], ["Ga", 0.6672, 0.6682, 0.5454], ["Ga", 0.8326, 0.9999, 0.545], ["Ga", 0.6658, 0.1647, 0.5452], ["Ga", 0.8354, 0.501, 0.5451], ["Ga", 0.9998, 0.833, 0.5447], ["Ga", 0.0015, 0.3338, 0.5454], ["N", 0.0, 0.5, 0.5315], ["N", 0.1667, 0.8333, 0.5315], ["N", 0.0, 0.0, 0.5315], ["N", 0.1667, 0.3333, 0.5315], ["N", 0.3333, 0.6667, 0.5315], ["N", 0.3333, 0.1667, 0.5315], ["N", 0.5, 0.5, 0.5315], ["N", 0.6667, 0.8333, 0.5315], ["N", 0.5, 0.0, 0.5315], ["N", 0.6667, 0.3333, 0.5315], ["N", 0.8333, 0.6667, 0.5315], ["N", 0.8333, 0.1667, 0.5315], ["Ga", 0.0, 0.5, 0.4896], ["Ga", 0.1667, 0.8333, 0.4896], ["Ga", 0.0, 0.0, 0.4896], ["Ga", 0.1667, 0.3333, 0.4896], ["Ga", 0.3333, 0.6667, 0.4896], ["Ga", 0.3333, 0.1667, 0.4896], ["Ga", 0.5, 0.5, 0.4896], ["Ga", 0.6667, 0.8333, 0.4896], ["Ga", 0.5, 0.0, 0.4896], ["Ga", 0.6667, 0.3333, 0.4896], ["Ga", 0.8333, 0.6667, 0.4896], ["Ga", 0.8333, 0.1667, 0.4896], ["N", 0.1667, 0.6667, 0.4759], ["N", 0.3333, 1.0, 0.4759], ["N", 0.1667, 0.1667, 0.4759], ["N", 0.3333, 0.5, 0.4759], ["N", 0.5, 0.8333, 0.4759], ["N", 0.5, 0.3333, 0.4759], ["N", 0.6667, 0.6667, 0.4759], ["N", 0.8333, 1.0, 0.4759], ["N", 0.6667, 0.1667, 0.4759], ["N", 0.8333, 0.5, 0.4759], ["N", 0.0, 0.8333, 0.4759], ["N", 1.0, 0.3333, 0.4759], ["Ga", 0.1667, 0.6667, 0.434], ["Ga", 0.3333, 1.0, 0.434], ["Ga", 0.1667, 0.1667, 0.434], ["Ga", 0.3333, 0.5, 0.434], ["Ga", 0.5, 0.8333, 0.434], ["Ga", 0.5, 0.3333, 0.434], ["Ga", 0.6667, 0.6667, 0.434], ["Ga", 0.8333, 1.0, 0.434], ["Ga", 0.6667, 0.1667, 0.434], ["Ga", 0.8333, 0.5, 0.434], ["Ga", 0.0, 0.8333, 0.434], ["Ga", 1.0, 0.3333, 0.434], ["N", 0.0, 0.5, 0.4203], ["N", 0.1667, 0.8333, 0.4203], ["N", 0.0, 0.0, 0.4203], ["N", 0.1667, 0.3333, 0.4203], ["N", 0.3333, 0.6667, 0.4203], ["N", 0.3333, 0.1667, 0.4203], ["N", 0.5, 0.5, 0.4203], ["N", 0.6667, 0.8333, 0.4203], ["N", 0.5, 0.0, 0.4203], ["N", 0.6667, 0.3333, 0.4203], ["N", 0.8333, 0.6667, 0.4203], ["N", 0.8333, 0.1667, 0.4203], ["Ga", 0.0, 0.5, 0.3784], ["Ga", 0.1667, 0.8333, 0.3784], ["Ga", 0.0, 0.0, 0.3784], ["Ga", 0.1667, 0.3333, 0.3784], ["Ga", 0.3333, 0.6667, 0.3784], ["Ga", 0.3333, 0.1667, 0.3784], ["Ga", 0.5, 0.5, 0.3784], ["Ga", 0.6667, 0.8333, 0.3784], ["Ga", 0.5, 0.0, 0.3784], ["Ga", 0.6667, 0.3333, 0.3784], ["Ga", 0.8333, 0.6667, 0.3784], ["Ga", 0.8333, 0.1667, 0.3784], ["N", 0.1667, 0.6667, 0.3647], ["N", 0.3333, 1.0, 0.3647], ["N", 0.1667, 0.1667, 0.3647], ["N", 0.3333, 0.5, 0.3647], ["N", 0.5, 0.8333, 0.3647], ["N", 0.5, 0.3333, 0.3647], ["N", 0.6667, 0.6667, 0.3647], ["N", 0.8333, 1.0, 0.3647], ["N", 0.6667, 0.1667, 0.3647], ["N", 0.8333, 0.5, 0.3647], ["N", 0.0, 0.8333, 0.3647], ["N", 1.0, 0.3333, 0.3647], ["H", 0.3333, 1.0, 0.3428], ["H", 0.1667, 0.1667, 0.3428], ["H", 0.3333, 0.5, 0.3428], ["H", 0.5, 0.8333, 0.3428], ["H", 0.6667, 0.6667, 0.3428], ["H", 0.6667, 0.1667, 0.3428], ["H", 0.8333, 0.5, 0.3428], ["H", 0.0, 0.8333, 0.3428], ["H", 1.0, 0.3333, 0.3428], ["Ga", 0.0004, 0.5035, 1.0], ["Ga", 0.1658, 0.8371, 0.9998], ["Ga", 0.0021, 0.0048, 0.001], ["Ga", 0.1683, 0.3332, 0.9993], ["Ga", 0.3295, 0.6692, 0.9993], ["Ga", 0.3428, 0.1706, 0.9978], ["Ga", 0.5014, 0.508, 0.9995], ["Ga", 0.6673, 0.8381, 0.0015], ["Ga", 0.5028, 0.0011, 0.0006], ["Ga", 0.6663, 0.3353, 0.0009], ["Ga", 0.8334, 0.6699, 0.0004], ["Ga", 0.8373, 0.169, 0.0011], ["N", 0.1644, 0.6701, 0.0138], ["N", 0.3346, 0.0013, 0.0129], ["N", 0.1735, 0.1687, 0.0132], ["N", 0.3302, 0.5024, 0.0133], ["N", 0.4963, 0.8325, 0.0144], ["N", 0.5019, 0.3401, 0.0137], ["N", 0.669, 0.6712, 0.0138], ["N", 0.8363, 0.0033, 0.015], ["N", 0.6706, 0.1703, 0.0143], ["N", 0.8339, 0.503, 0.0138], ["N", 0.9999, 0.8367, 0.0138], ["N", 0.003, 0.3378, 0.013], ["Ga", 0.1668, 0.6674, 0.0554], ["Ga", 0.3335, 0.0005, 0.0551], ["Ga", 0.1684, 0.1672, 0.0551], ["Ga", 0.3329, 0.5005, 0.0551], ["Ga", 0.499, 0.8329, 0.0557], ["Ga", 0.4998, 0.3343, 0.0553], ["Ga", 0.667, 0.667, 0.0556], ["Ga", 0.8339, 0.0004, 0.0562], ["Ga", 0.6672, 0.1671, 0.0558], ["Ga", 0.8335, 0.5002, 0.0556], ["Ga", 0.0, 0.8338, 0.0556], ["Ga", 0.0009, 0.3342, 0.0553], ["N", 0.0, 0.5, 0.0693], ["N", 0.1667, 0.8333, 0.0693], ["N", 0.0, 0.0, 0.0693], ["N", 0.1667, 0.3333, 0.0693], ["N", 0.3333, 0.6667, 0.0693], ["N", 0.3333, 0.1667, 0.0693], ["N", 0.5, 0.5, 0.0693], ["N", 0.6667, 0.8333, 0.0693], ["N", 0.5, 0.0, 0.0693], ["N", 0.6667, 0.3333, 0.0693], ["N", 0.8333, 0.6667, 0.0693], ["N", 0.8333, 0.1667, 0.0693], ["Ga", 0.0, 0.5, 0.1112], ["Ga", 0.1667, 0.8333, 0.1112], ["Ga", 0.0, 0.0, 0.1112], ["Ga", 0.1667, 0.3333, 0.1112], ["Ga", 0.3333, 0.6667, 0.1112], ["Ga", 0.3333, 0.1667, 0.1112], ["Ga", 0.5, 0.5, 0.1112], ["Ga", 0.6667, 0.8333, 0.1112], ["Ga", 0.5, 0.0, 0.1112], ["Ga", 0.6667, 0.3333, 0.1112], ["Ga", 0.8333, 0.6667, 0.1112], ["Ga", 0.8333, 0.1667, 0.1112], ["N", 0.1667, 0.6667, 0.1249], ["N", 0.3333, 1.0, 0.1249], ["N", 0.1667, 0.1667, 0.1249], ["N", 0.3333, 0.5, 0.1249], ["N", 0.5, 0.8333, 0.1249], ["N", 0.5, 0.3333, 0.1249], ["N", 0.6667, 0.6667, 0.1249], ["N", 0.8333, 1.0, 0.1249], ["N", 0.6667, 0.1667, 0.1249], ["N", 0.8333, 0.5, 0.1249], ["N", 0.0, 0.8333, 0.1249], ["N", 1.0, 0.3333, 0.1249], ["Ga", 0.1667, 0.6667, 0.1669], ["Ga", 0.3333, 1.0, 0.1669], ["Ga", 0.1667, 0.1667, 0.1669], ["Ga", 0.3333, 0.5, 0.1669], ["Ga", 0.5, 0.8333, 0.1669], ["Ga", 0.5, 0.3333, 0.1669], ["Ga", 0.6667, 0.6667, 0.1669], ["Ga", 0.8333, 1.0, 0.1669], ["Ga", 0.6667, 0.1667, 0.1669], ["Ga", 0.8333, 0.5, 0.1669], ["Ga", 0.0, 0.8333, 0.1669], ["Ga", 1.0, 0.3333, 0.1669], ["N", 0.0, 0.5, 0.1806], ["N", 0.1667, 0.8333, 0.1806], ["N", 0.0, 0.0, 0.1806], ["N", 0.1667, 0.3333, 0.1806], ["N", 0.3333, 0.6667, 0.1806], ["N", 0.3333, 0.1667, 0.1806], ["N", 0.5, 0.5, 0.1806], ["N", 0.6667, 0.8333, 0.1806], ["N", 0.5, 0.0, 0.1806], ["N", 0.6667, 0.3333, 0.1806], ["N", 0.8333, 0.6667, 0.1806], ["N", 0.8333, 0.1667, 0.1806], ["Ga", 0.0, 0.5, 0.2225], ["Ga", 0.1667, 0.8333, 0.2225], ["Ga", 0.0, 0.0, 0.2225], ["Ga", 0.1667, 0.3333, 0.2225], ["Ga", 0.3333, 0.6667, 0.2225], ["Ga", 0.3333, 0.1667, 0.2225], ["Ga", 0.5, 0.5, 0.2225], ["Ga", 0.6667, 0.8333, 0.2225], ["Ga", 0.5, 0.0, 0.2225], ["Ga", 0.6667, 0.3333, 0.2225], ["Ga", 0.8333, 0.6667, 0.2225], ["Ga", 0.8333, 0.1667, 0.2225], ["N", 0.1667, 0.6667, 0.2362], ["N", 0.3333, 1.0, 0.2362], ["N", 0.1667, 0.1667, 0.2362], ["N", 0.3333, 0.5, 0.2362], ["N", 0.5, 0.8333, 0.2362], ["N", 0.5, 0.3333, 0.2362], ["N", 0.6667, 0.6667, 0.2362], ["N", 0.8333, 1.0, 0.2362], ["N", 0.6667, 0.1667, 0.2362], ["N", 0.8333, 0.5, 0.2362], ["N", 0.0, 0.8333, 0.2362], ["N", 1.0, 0.3333, 0.2362], ["H", 0.3333, 1.0, 0.258], ["H", 0.1667, 0.1667, 0.258], ["H", 0.3333, 0.5, 0.258], ["H", 0.5, 0.8333, 0.258], ["H", 0.6667, 0.6667, 0.258], ["H", 0.6667, 0.1667, 0.258], ["H", 0.8333, 0.5, 0.258], ["H", 0.0, 0.8333, 0.258], ["H", 1.0, 0.3333, 0.258], ["O", 0.9858, 0.7247, 0.7712], ["O", 0.1975, 0.1192, 0.79], ["O", 0.1933, 0.2935, 0.853], ["O", 0.8511, 0.6699, 0.9599], ["Al", 0.6472, 0.3758, 0.8253], ["Al", 0.3528, 0.3042, 0.8425], ["Al", 0.3688, 0.1571, 0.8939], ["O", 0.2278, 0.6599, 0.751], ["Sm", 0.7968, 0.8466, 0.8884], ["Sm", 0.3028, 0.9909, 0.6687], ["Al", 0.595, 0.6578, 0.8344], ["O", 0.5281, 0.4843, 0.6381], ["Al", 0.0049, 0.7912, 0.721], ["Al", 0.645, 0.9552, 0.7825], ["Al", 0.587, 0.7984, 0.7341], ["O", 0.9009, 0.2888, 0.8457], ["O", 0.4997, 0.6191, 0.7294], ["Al", 0.5538, 0.9966, 0.8974], ["O", 0.1545, 0.2961, 0.96], ["O", 0.2402, 0.8808, 0.7893], ["Al", 0.5378, 0.1774, 0.9414], ["O", 0.2893, 0.2716, 0.6889], ["O", 0.4552, 0.9692, 0.6418], ["Al", 0.6932, 0.4857, 0.655], ["Al", 0.6138, 0.261, 0.6945], ["Sm", 0.109, 0.1155, 0.7115], ["Sm", 0.3521, 0.3529, 0.9355], ["O", 0.0177, 0.4589, 0.6423], ["O", 0.4881, 0.5348, 0.9614], ["O", 0.3948, 0.1917, 0.9595], ["Sm", 0.4119, 0.9582, 0.741], ["O", 0.1939, 0.3757, 0.7912], ["O", 0.7383, 0.8878, 0.7558], ["Al", 0.9788, 0.8268, 0.6531], ["O", 0.6858, 0.4212, 0.8598], ["O", 0.6586, 0.0942, 0.7583], ["Sm", 0.8358, 0.2933, 0.8913], ["O", 0.9627, 0.8606, 0.9107], ["O", 0.6544, 0.0926, 0.8667], ["O", 0.8766, 0.4461, 0.751], ["Sm", 0.48, 0.8195, 0.6674], ["Al", 0.6902, 0.0251, 0.9462], ["O", 0.4338, 0.1301, 0.7691], ["O", 0.6511, 0.2217, 0.815], ["Al", 0.1011, 0.9215, 0.7794], ["Al", 0.1898, 0.6512, 0.7136], ["O", 0.4605, 0.1048, 0.7036], ["Al", 0.2599, 0.7387, 0.8825], ["O", 0.8498, 0.1794, 0.6396], ["O", 0.5426, 0.0353, 0.9623], ["O", 0.6518, 0.6276, 0.8962], ["O", 0.3371, 0.1686, 0.6389], ["O", 0.9861, 0.1929, 0.9071], ["Al", 0.1876, 0.4928, 0.6563], ["O", 0.577, 0.6597, 0.7973], ["O", 0.9466, 0.9063, 0.7958], ["O", 0.7565, 0.4932, 0.7979], ["O", 0.1358, 0.8212, 0.9596], ["O", 0.2404, 0.5849, 0.863], ["Sm", 0.467, 0.4102, 0.7195], ["Al", 0.131, 0.2217, 0.7714], ["Al", 0.9917, 0.8413, 0.9455], ["O", 0.432, 0.0578, 0.9095], ["Sm", 0.4022, 0.0491, 0.8203], ["O", 0.5107, 0.7333, 0.8535], ["O", 0.0314, 0.6509, 0.7125], ["O", 0.673, 0.932, 0.9127], ["O", 0.3134, 0.8226, 0.699], ["O", 0.6828, 0.3471, 0.9611], ["O", 0.6103, 0.9077, 0.7057], ["O", 0.9959, 0.5258, 0.9595], ["O", 0.3239, 0.6479, 0.6398], ["Al", 0.2002, 0.7029, 0.7863], ["O", 0.5279, 0.9429, 0.8123], ["O", 0.545, 0.3607, 0.6768], ["Al", 0.8298, 0.5033, 0.9473], ["O", 0.2038, 0.5293, 0.6924], ["O", 0.1328, 0.8397, 0.6386], ["O", 0.9595, 0.9674, 0.6381], ["O", 0.3659, 0.5176, 0.9074], ["O", 0.8275, 0.6649, 0.6412], ["Al", 0.3759, 0.3289, 0.6556], ["Sm", 0.1142, 0.4315, 0.8298], ["Al", 0.8433, 0.3359, 0.6582], ["O", 0.5163, 0.4136, 0.7644], ["Al", 0.416, 0.7911, 0.8327], ["O", 0.2729, 0.271, 0.7462], ["O", 0.3555, 0.1559, 0.8568], ["O", 0.6563, 0.3734, 0.724], ["Sm", 0.6579, 0.2958, 0.7667], ["O", 0.7134, 0.351, 0.6361], ["O", 0.1326, 0.6753, 0.9083], ["Al", 0.8432, 0.519, 0.7181], ["O", 0.0488, 0.8916, 0.6876], ["O", 0.6802, 0.8825, 0.642], ["O", 0.0521, 0.5604, 0.8029], ["Sm", 0.7728, 0.7148, 0.7729], ["O", 0.3046, 0.6812, 0.9599], ["O", 0.1128, 0.9473, 0.7407], ["Al", 0.8468, 0.0267, 0.654], ["O", 0.2198, 0.1694, 0.9034], ["Al", 0.9223, 0.5515, 0.7816], ["Al", 0.6609, 0.4738, 0.8935], ["Sm", 0.4945, 0.7081, 0.9334], ["O", 0.2265, 0.3641, 0.6408], ["O", 0.7694, 0.7793, 0.8403], ["O", 0.7514, 0.2228, 0.6886], ["Sm", 0.8016, 0.106, 0.7228], ["O", 0.6562, 0.8628, 0.9635], ["O", 0.7869, 0.0339, 0.8111], ["O", 0.8558, 0.1481, 0.9613], ["O", 0.4898, 0.8239, 0.7613], ["O", 0.9975, 0.1632, 0.7463], ["Al", 0.8806, 0.9494, 0.8258], ["O", 0.5072, 0.3228, 0.9081], ["O", 0.8038, 0.4674, 0.9108], ["Sm", 0.3813, 0.5711, 0.7725], ["O", 0.3179, 0.854, 0.8511], ["O", 0.6796, 0.1579, 0.9214], ["O", 0.4585, 0.2984, 0.8134], ["Al", 0.0888, 0.1647, 0.8801], ["O", 0.82, 0.672, 0.7261], ["O", 0.4589, 0.489, 0.8485], ["O", 0.9136, 0.0681, 0.6886], ["O", 0.817, 0.4739, 0.6801], ["O", 0.9622, 0.0286, 0.8582], ["O", 0.3149, 0.6651, 0.8067], ["Al", 0.3883, 0.5693, 0.8725], ["Al", 0.0051, 0.156, 0.9441], ["Al", 0.739, 0.1413, 0.8332], ["O", 0.4215, 0.8124, 0.9003], ["Al", 0.1541, 0.6779, 0.9447], ["Al", 0.3749, 0.2499, 0.7762], ["O", 0.0014, 0.9994, 0.9604]]}, "structure_after_r2scan": {"lattice_angstrom": [[9.567, 5.524, 0.0], [-9.567, 5.524, 0.0], [0.0, 0.0, 46.695]], "sites_fractional": [["Ga", 0.0024, 0.496, 0.6018], ["Ga", 0.1617, 0.8298, 0.6001], ["Ga", 0.9985, 0.9973, 0.599], ["Ga", 0.1725, 0.3329, 0.6013], ["Ga", 0.3323, 0.6625, 0.6003], ["Ga", 0.3337, 0.1637, 0.5991], ["Ga", 0.503, 0.5012, 0.5996], ["Ga", 0.6694, 0.8381, 0.6021], ["Ga", 0.4941, 0.9951, 0.6026], ["Ga", 0.668, 0.3292, 0.597], ["Ga", 0.8315, 0.6648, 0.5997], ["Ga", 0.8355, 0.1686, 0.5995], ["N", 0.1654, 0.6642, 0.5876], ["N", 0.3306, 0.9954, 0.5868], ["N", 0.1655, 0.1646, 0.587], ["N", 0.3362, 0.499, 0.5862], ["N", 0.4995, 0.8314, 0.5881], ["N", 0.5015, 0.3321, 0.5858], ["N", 0.6679, 0.6709, 0.5873], ["N", 0.8335, 0.001, 0.5864], ["N", 0.6629, 0.1585, 0.5869], ["N", 0.8389, 0.5016, 0.5865], ["N", 0.9963, 0.8305, 0.5859], ["N", 0.0052, 0.3332, 0.5868], ["Ga", 0.1661, 0.666, 0.5456], ["Ga", 0.3334, 0.9993, 0.5453], ["Ga", 0.1663, 0.167, 0.5452], ["Ga", 0.3335, 0.4998, 0.545], ["Ga", 0.5002, 0.8334, 0.546], ["Ga", 0.4998, 0.3333, 0.5446], ["Ga", 0.6668, 0.6679, 0.5454], ["Ga", 0.8329, 0.9999, 0.545], ["Ga", 0.6655, 0.1643, 0.5451], ["Ga", 0.8354, 0.5012, 0.5449], ["Ga", 0.9995, 0.8329, 0.5447], ["Ga", 0.0012, 0.3337, 0.5453], ["N", 0.0, 0.5, 0.5315], ["N", 0.1667, 0.8333, 0.5315], ["N", 0.0, 0.0, 0.5315], ["N", 0.1667, 0.3333, 0.5315], ["N", 0.3333, 0.6667, 0.5315], ["N", 0.3333, 0.1667, 0.5315], ["N", 0.5, 0.5, 0.5315], ["N", 0.6667, 0.8333, 0.5315], ["N", 0.5, 0.0, 0.5315], ["N", 0.6667, 0.3333, 0.5315], ["N", 0.8333, 0.6667, 0.5315], ["N", 0.8333, 0.1667, 0.5315], ["Ga", 0.0, 0.5, 0.4896], ["Ga", 0.1667, 0.8333, 0.4896], ["Ga", 0.0, 0.0, 0.4896], ["Ga", 0.1667, 0.3333, 0.4896], ["Ga", 0.3333, 0.6667, 0.4896], ["Ga", 0.3333, 0.1667, 0.4896], ["Ga", 0.5, 0.5, 0.4896], ["Ga", 0.6667, 0.8333, 0.4896], ["Ga", 0.5, 0.0, 0.4896], ["Ga", 0.6667, 0.3333, 0.4896], ["Ga", 0.8333, 0.6667, 0.4896], ["Ga", 0.8333, 0.1667, 0.4896], ["N", 0.1667, 0.6667, 0.4759], ["N", 0.3333, 1.0, 0.4759], ["N", 0.1667, 0.1667, 0.4759], ["N", 0.3333, 0.5, 0.4759], ["N", 0.5, 0.8333, 0.4759], ["N", 0.5, 0.3333, 0.4759], ["N", 0.6667, 0.6667, 0.4759], ["N", 0.8333, 1.0, 0.4759], ["N", 0.6667, 0.1667, 0.4759], ["N", 0.8333, 0.5, 0.4759], ["N", 0.0, 0.8333, 0.4759], ["N", 1.0, 0.3333, 0.4759], ["Ga", 0.1667, 0.6667, 0.434], ["Ga", 0.3333, 1.0, 0.434], ["Ga", 0.1667, 0.1667, 0.434], ["Ga", 0.3333, 0.5, 0.434], ["Ga", 0.5, 0.8333, 0.434], ["Ga", 0.5, 0.3333, 0.434], ["Ga", 0.6667, 0.6667, 0.434], ["Ga", 0.8333, 1.0, 0.434], ["Ga", 0.6667, 0.1667, 0.434], ["Ga", 0.8333, 0.5, 0.434], ["Ga", 0.0, 0.8333, 0.434], ["Ga", 1.0, 0.3333, 0.434], ["N", 0.0, 0.5, 0.4203], ["N", 0.1667, 0.8333, 0.4203], ["N", 0.0, 0.0, 0.4203], ["N", 0.1667, 0.3333, 0.4203], ["N", 0.3333, 0.6667, 0.4203], ["N", 0.3333, 0.1667, 0.4203], ["N", 0.5, 0.5, 0.4203], ["N", 0.6667, 0.8333, 0.4203], ["N", 0.5, 0.0, 0.4203], ["N", 0.6667, 0.3333, 0.4203], ["N", 0.8333, 0.6667, 0.4203], ["N", 0.8333, 0.1667, 0.4203], ["Ga", 0.0, 0.5, 0.3784], ["Ga", 0.1667, 0.8333, 0.3784], ["Ga", 0.0, 0.0, 0.3784], ["Ga", 0.1667, 0.3333, 0.3784], ["Ga", 0.3333, 0.6667, 0.3784], ["Ga", 0.3333, 0.1667, 0.3784], ["Ga", 0.5, 0.5, 0.3784], ["Ga", 0.6667, 0.8333, 0.3784], ["Ga", 0.5, 0.0, 0.3784], ["Ga", 0.6667, 0.3333, 0.3784], ["Ga", 0.8333, 0.6667, 0.3784], ["Ga", 0.8333, 0.1667, 0.3784], ["N", 0.1667, 0.6667, 0.3647], ["N", 0.3333, 1.0, 0.3647], ["N", 0.1667, 0.1667, 0.3647], ["N", 0.3333, 0.5, 0.3647], ["N", 0.5, 0.8333, 0.3647], ["N", 0.5, 0.3333, 0.3647], ["N", 0.6667, 0.6667, 0.3647], ["N", 0.8333, 1.0, 0.3647], ["N", 0.6667, 0.1667, 0.3647], ["N", 0.8333, 0.5, 0.3647], ["N", 0.0, 0.8333, 0.3647], ["N", 1.0, 0.3333, 0.3647], ["H", 0.3333, 1.0, 0.3428], ["H", 0.1667, 0.1667, 0.3428], ["H", 0.3333, 0.5, 0.3428], ["H", 0.5, 0.8333, 0.3428], ["H", 0.6667, 0.6667, 0.3428], ["H", 0.6667, 0.1667, 0.3428], ["H", 0.8333, 0.5, 0.3428], ["H", 0.0, 0.8333, 0.3428], ["H", 1.0, 0.3333, 0.3428], ["Ga", 0.999, 0.5019, 0.0002], ["Ga", 0.1651, 0.8352, 0.0005], ["Ga", 0.001, 0.0024, 0.0015], ["Ga", 0.1654, 0.3308, 0.0], ["Ga", 0.3284, 0.6671, 0.9996], ["Ga", 0.3417, 0.1682, 0.9987], ["Ga", 0.5004, 0.5056, 0.0005], ["Ga", 0.6669, 0.8372, 0.0021], ["Ga", 0.5008, 0.9992, 0.0011], ["Ga", 0.6652, 0.3335, 0.001], ["Ga", 0.8323, 0.668, 0.0006], ["Ga", 0.8356, 0.1675, 0.0013], ["N", 0.1632, 0.668, 0.0141], ["N", 0.3333, 0.9993, 0.0136], ["N", 0.1724, 0.1667, 0.0135], ["N", 0.3285, 0.5001, 0.0136], ["N", 0.495, 0.8308, 0.0147], ["N", 0.5015, 0.3381, 0.0142], ["N", 0.6688, 0.6703, 0.0142], ["N", 0.8366, 0.0031, 0.0154], ["N", 0.6696, 0.1688, 0.0145], ["N", 0.833, 0.5015, 0.014], ["N", 0.9988, 0.8347, 0.0141], ["N", 0.001, 0.3363, 0.0133], ["Ga", 0.1665, 0.6669, 0.0556], ["Ga", 0.3333, 0.0002, 0.0554], ["Ga", 0.1683, 0.1669, 0.0553], ["Ga", 0.3324, 0.5002, 0.0553], ["Ga", 0.4986, 0.8327, 0.0559], ["Ga", 0.4999, 0.3339, 0.0555], ["Ga", 0.667, 0.6669, 0.0557], ["Ga", 0.8339, 0.0004, 0.0563], ["Ga", 0.6673, 0.1671, 0.0559], ["Ga", 0.8333, 0.5002, 0.0556], ["Ga", 0.9998, 0.8334, 0.0557], ["Ga", 0.0004, 0.334, 0.0554], ["N", 0.0, 0.5, 0.0693], ["N", 0.1667, 0.8333, 0.0693], ["N", 0.0, 0.0, 0.0693], ["N", 0.1667, 0.3333, 0.0693], ["N", 0.3333, 0.6667, 0.0693], ["N", 0.3333, 0.1667, 0.0693], ["N", 0.5, 0.5, 0.0693], ["N", 0.6667, 0.8333, 0.0693], ["N", 0.5, 0.0, 0.0693], ["N", 0.6667, 0.3333, 0.0693], ["N", 0.8333, 0.6667, 0.0693], ["N", 0.8333, 0.1667, 0.0693], ["Ga", 0.0, 0.5, 0.1112], ["Ga", 0.1667, 0.8333, 0.1112], ["Ga", 0.0, 0.0, 0.1112], ["Ga", 0.1667, 0.3333, 0.1112], ["Ga", 0.3333, 0.6667, 0.1112], ["Ga", 0.3333, 0.1667, 0.1112], ["Ga", 0.5, 0.5, 0.1112], ["Ga", 0.6667, 0.8333, 0.1112], ["Ga", 0.5, 0.0, 0.1112], ["Ga", 0.6667, 0.3333, 0.1112], ["Ga", 0.8333, 0.6667, 0.1112], ["Ga", 0.8333, 0.1667, 0.1112], ["N", 0.1667, 0.6667, 0.1249], ["N", 0.3333, 1.0, 0.1249], ["N", 0.1667, 0.1667, 0.1249], ["N", 0.3333, 0.5, 0.1249], ["N", 0.5, 0.8333, 0.1249], ["N", 0.5, 0.3333, 0.1249], ["N", 0.6667, 0.6667, 0.1249], ["N", 0.8333, 1.0, 0.1249], ["N", 0.6667, 0.1667, 0.1249], ["N", 0.8333, 0.5, 0.1249], ["N", 0.0, 0.8333, 0.1249], ["N", 1.0, 0.3333, 0.1249], ["Ga", 0.1667, 0.6667, 0.1669], ["Ga", 0.3333, 1.0, 0.1669], ["Ga", 0.1667, 0.1667, 0.1669], ["Ga", 0.3333, 0.5, 0.1669], ["Ga", 0.5, 0.8333, 0.1669], ["Ga", 0.5, 0.3333, 0.1669], ["Ga", 0.6667, 0.6667, 0.1669], ["Ga", 0.8333, 1.0, 0.1669], ["Ga", 0.6667, 0.1667, 0.1669], ["Ga", 0.8333, 0.5, 0.1669], ["Ga", 0.0, 0.8333, 0.1669], ["Ga", 1.0, 0.3333, 0.1669], ["N", 0.0, 0.5, 0.1806], ["N", 0.1667, 0.8333, 0.1806], ["N", 0.0, 0.0, 0.1806], ["N", 0.1667, 0.3333, 0.1806], ["N", 0.3333, 0.6667, 0.1806], ["N", 0.3333, 0.1667, 0.1806], ["N", 0.5, 0.5, 0.1806], ["N", 0.6667, 0.8333, 0.1806], ["N", 0.5, 0.0, 0.1806], ["N", 0.6667, 0.3333, 0.1806], ["N", 0.8333, 0.6667, 0.1806], ["N", 0.8333, 0.1667, 0.1806], ["Ga", 0.0, 0.5, 0.2225], ["Ga", 0.1667, 0.8333, 0.2225], ["Ga", 0.0, 0.0, 0.2225], ["Ga", 0.1667, 0.3333, 0.2225], ["Ga", 0.3333, 0.6667, 0.2225], ["Ga", 0.3333, 0.1667, 0.2225], ["Ga", 0.5, 0.5, 0.2225], ["Ga", 0.6667, 0.8333, 0.2225], ["Ga", 0.5, 0.0, 0.2225], ["Ga", 0.6667, 0.3333, 0.2225], ["Ga", 0.8333, 0.6667, 0.2225], ["Ga", 0.8333, 0.1667, 0.2225], ["N", 0.1667, 0.6667, 0.2362], ["N", 0.3333, 1.0, 0.2362], ["N", 0.1667, 0.1667, 0.2362], ["N", 0.3333, 0.5, 0.2362], ["N", 0.5, 0.8333, 0.2362], ["N", 0.5, 0.3333, 0.2362], ["N", 0.6667, 0.6667, 0.2362], ["N", 0.8333, 1.0, 0.2362], ["N", 0.6667, 0.1667, 0.2362], ["N", 0.8333, 0.5, 0.2362], ["N", 0.0, 0.8333, 0.2362], ["N", 1.0, 0.3333, 0.2362], ["H", 0.3333, 1.0, 0.258], ["H", 0.1667, 0.1667, 0.258], ["H", 0.3333, 0.5, 0.258], ["H", 0.5, 0.8333, 0.258], ["H", 0.6667, 0.6667, 0.258], ["H", 0.6667, 0.1667, 0.258], ["H", 0.8333, 0.5, 0.258], ["H", 0.0, 0.8333, 0.258], ["H", 1.0, 0.3333, 0.258], ["O", 0.9815, 0.7234, 0.7665], ["O", 0.1943, 0.1159, 0.7897], ["O", 0.1873, 0.2917, 0.8547], ["O", 0.8504, 0.6679, 0.9601], ["Al", 0.6437, 0.3817, 0.8255], ["Al", 0.3486, 0.3085, 0.8435], ["Al", 0.3636, 0.1506, 0.8945], ["O", 0.2255, 0.6608, 0.7506], ["Sm", 0.7961, 0.8471, 0.8895], ["Sm", 0.2952, 0.9878, 0.6692], ["Al", 0.5845, 0.6556, 0.8357], ["O", 0.5235, 0.4846, 0.6384], ["Al", 0.998, 0.7813, 0.7231], ["Al", 0.6433, 0.9498, 0.7839], ["Al", 0.5859, 0.8045, 0.7354], ["O", 0.8811, 0.2758, 0.8456], ["O", 0.5041, 0.6282, 0.7287], ["Al", 0.5421, 0.9884, 0.8982], ["O", 0.1429, 0.2884, 0.9611], ["O", 0.2326, 0.876, 0.7884], ["Al", 0.5318, 0.1759, 0.9412], ["O", 0.2898, 0.275, 0.6885], ["O", 0.4543, 0.9681, 0.6416], ["Al", 0.691, 0.4816, 0.6542], ["Al", 0.6069, 0.2528, 0.6935], ["Sm", 0.1054, 0.1117, 0.7109], ["Sm", 0.3436, 0.3464, 0.9363], ["O", 0.0138, 0.4566, 0.6416], ["O", 0.4885, 0.5302, 0.9627], ["O", 0.3909, 0.1851, 0.9607], ["Sm", 0.3987, 0.9486, 0.7421], ["O", 0.1828, 0.368, 0.7926], ["O", 0.7364, 0.8883, 0.7569], ["Al", 0.9724, 0.8193, 0.6537], ["O", 0.6705, 0.4394, 0.8592], ["O", 0.6544, 0.0884, 0.7608], ["Sm", 0.8368, 0.2848, 0.8926], ["O", 0.9683, 0.8578, 0.9109], ["O", 0.6424, 0.0817, 0.8678], ["O", 0.8783, 0.4422, 0.7494], ["Sm", 0.4799, 0.8144, 0.668], ["Al", 0.6832, 0.0234, 0.9469], ["O", 0.4267, 0.1321, 0.7694], ["O", 0.6396, 0.2219, 0.8173], ["Al", 0.0967, 0.9197, 0.7787], ["Al", 0.1836, 0.6453, 0.713], ["O", 0.4556, 0.1022, 0.7044], ["Al", 0.2492, 0.7376, 0.8832], ["O", 0.8495, 0.1767, 0.6391], ["O", 0.5372, 0.0331, 0.963], ["O", 0.6434, 0.624, 0.9014], ["O", 0.3307, 0.1678, 0.638], ["O", 0.98, 0.1783, 0.9077], ["Al", 0.181, 0.4876, 0.656], ["O", 0.5661, 0.6559, 0.7989], ["O", 0.9432, 0.8941, 0.7967], ["O", 0.7605, 0.494, 0.7979], ["O", 0.1349, 0.8183, 0.9606], ["O", 0.2226, 0.5802, 0.8645], ["Sm", 0.4751, 0.4181, 0.7184], ["Al", 0.1284, 0.2191, 0.7721], ["Al", 0.9931, 0.838, 0.9458], ["O", 0.4205, 0.0476, 0.9103], ["Sm", 0.3906, 0.0512, 0.8204], ["O", 0.4991, 0.7307, 0.8547], ["O", 0.0264, 0.6448, 0.7119], ["O", 0.6653, 0.9305, 0.9136], ["O", 0.3056, 0.8143, 0.6984], ["O", 0.6811, 0.346, 0.9614], ["O", 0.6014, 0.9148, 0.7081], ["O", 0.9929, 0.5227, 0.9598], ["O", 0.3161, 0.6416, 0.6396], ["Al", 0.1987, 0.7018, 0.7863], ["O", 0.5309, 0.948, 0.8143], ["O", 0.5426, 0.352, 0.675], ["Al", 0.8274, 0.5012, 0.9472], ["O", 0.1932, 0.519, 0.6923], ["O", 0.1235, 0.8294, 0.6383], ["O", 0.9604, 0.9653, 0.6384], ["O", 0.3509, 0.5083, 0.9072], ["O", 0.8209, 0.6612, 0.6407], ["Al", 0.372, 0.327, 0.6549], ["Sm", 0.0965, 0.4244, 0.8303], ["Al", 0.8398, 0.3349, 0.6572], ["O", 0.5251, 0.421, 0.7646], ["Al", 0.4119, 0.7944, 0.8335], ["O", 0.2764, 0.2857, 0.7479], ["O", 0.3545, 0.1628, 0.8576], ["O", 0.6569, 0.3672, 0.7226], ["Sm", 0.6571, 0.2923, 0.7674], ["O", 0.7112, 0.3488, 0.6349], ["O", 0.124, 0.6766, 0.9094], ["Al", 0.8396, 0.5126, 0.7164], ["O", 0.0374, 0.8802, 0.6883], ["O", 0.6821, 0.8797, 0.6417], ["O", 0.0472, 0.564, 0.8016], ["Sm", 0.7547, 0.6978, 0.7721], ["O", 0.3001, 0.6751, 0.9605], ["O", 0.1178, 0.9458, 0.7401], ["Al", 0.8464, 0.0243, 0.6536], ["O", 0.2136, 0.1583, 0.904], ["Al", 0.9218, 0.5529, 0.7791], ["Al", 0.6541, 0.4723, 0.8949], ["Sm", 0.4982, 0.7031, 0.9329], ["O", 0.2201, 0.3594, 0.6405], ["O", 0.7595, 0.7749, 0.8413], ["O", 0.7456, 0.2198, 0.6866], ["Sm", 0.8007, 0.1157, 0.7236], ["O", 0.658, 0.8657, 0.9646], ["O", 0.7826, 0.0267, 0.8121], ["O", 0.8509, 0.1463, 0.9614], ["O", 0.4871, 0.8193, 0.7636], ["O", 0.9971, 0.1601, 0.7469], ["Al", 0.8767, 0.9418, 0.8259], ["O", 0.507, 0.3121, 0.9096], ["O", 0.799, 0.4645, 0.9108], ["Sm", 0.3715, 0.5631, 0.7719], ["O", 0.3092, 0.852, 0.8518], ["O", 0.6688, 0.1526, 0.9221], ["O", 0.4523, 0.3068, 0.8135], ["Al", 0.0868, 0.1565, 0.8803], ["O", 0.809, 0.6603, 0.7243], ["O", 0.447, 0.4902, 0.8498], ["O", 0.9044, 0.061, 0.6885], ["O", 0.8173, 0.473, 0.6786], ["O", 0.9645, 0.0235, 0.8577], ["O", 0.3107, 0.6676, 0.8076], ["Al", 0.3705, 0.5657, 0.8728], ["Al", 0.9975, 0.1465, 0.9449], ["Al", 0.7175, 0.1252, 0.8336], ["O", 0.4107, 0.8052, 0.9007], ["Al", 0.1527, 0.6756, 0.9452], ["Al", 0.3759, 0.2574, 0.7765], ["O", 0.9965, 0.9929, 0.961]]}, "definitions": "The barrier for holes is the channel's valence edge less the insulator's, and that for electrons is the insulator's conduction edge less the channel's. By our own rule, the glass's valence edge passes over one filled level for every 20 anions, which in oxides usually puts it 0.2 to 0.7 eV under the highest, and with nitrogen can put it further. Its conduction edge passes over up to as many empty levels that are spread over fewer than ten atoms.", "run_times": ["r²SCAN and HSE06 on the channel's crystal in our DFT code (4 atoms): 11 s on 16 vCPUs (Intel Xeon).", "melt, quench and vibrations of the glass with PET-MAD, 6 runs (115 atoms): 1,391 to 3,081 s each on 4 vCPUs (AMD EPYC, Intel Xeon).", "r²SCAN relaxation of the glass in our DFT code, 6 runs (115 atoms): 122 to 533 s each on 16 vCPUs (AMD EPYC, Intel Xeon).", "levels of the glass in our DFT code, once with HSE06 and twice with dielectric-dependent PBE0, 6 runs (115 atoms): 347 to 653 s each on 16 vCPUs (Intel Xeon).", "melt and quench of the insulator on the channel with PET-MAD, 10 runs (302 atoms): 640 to 1,738 s each on 16 vCPUs (AMD EPYC, Intel Xeon).", "r²SCAN relaxation of the stack in our DFT code, 10 runs (392 atoms): 414 to 1,351 s each on 16 vCPUs (Intel Xeon)."]}